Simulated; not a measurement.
{"formula": "CaCuAl", "space_group": "Pbcm", "property": "relaxed structure and formation energy", "method": {"name": "r²SCAN", "program": "dft", "known_error": "On alloys and other crystals with few anions or none in our tests, it missed measured formation enthalpies by 0.05 eV per atom and volumes by 1.5% on average. Its competing phases and elements may have used any of our builds. Put on one zero, their energies agreed within 0.13 meV per atom in nine of ten, but about one magnetic run in fifty ended in another state."}, "notes": ["A learned potential took the relaxation's first steps, and DFT finished it. No distortion of lower symmetry was looked for, except any that an order of spins or orbitals brings, so the crystal may be unstable against one.", "The hull is built from a list of measured and predicted phases of these elements, in the same method. Most of those were relaxed by a learned potential and then loosely by DFT, which in a few left the potential's cell as it was.", "In our tests the cohesive energies of 22 transition metals missed by 0.4 eV per atom on average, and a compound carries its elements' errors in proportion.", "The states at the Fermi level are averaged over about 0.1 eV.", "The formation energy is relative to fcc Ca, fcc Cu and fcc Al."], "structure": {"cell": {"a": 5.675, "b": 7.847, "c": 5.375}, "sites": [["Ca", "4d", 0.1349, 0.1031, 0.25], ["Cu", "4d", 0.3867, 0.4695, 0.25], ["Al", "4c", 0.6238, 0.25, 0]], "relaxed_in": "r²SCAN", "before_relaxation": {"source": "a calculated one, made by putting other elements into a structure from the Materials Project or the Crystallography Open Database and relaxing it with the learned potential PET-OMat", "space_group": "Pbcm", "cell": {"a": 5.683, "b": 7.783, "c": 5.494}, "sites": [["Ca", "4d", 0.1363, 0.1018, 0.25], ["Cu", "4d", 0.3765, 0.4676, 0.25], ["Al", "4c", 0.6238, 0.25, 0]]}}, "values": {"formation_energy_eV_per_atom": -0.269, "energy_above_hull_meV_per_atom": 25, "cohesive_energy_eV_per_atom": 3.46, "band_gap_eV": 0.0, "states_at_fermi_level_per_eV_per_atom": 0.48, "unenhanced_sommerfeld_coefficient_mJ_per_K2_per_mol_of_atoms": 1.13, "density_g_per_cm3": 3.62, "volume_Å3_per_atom": 19.95, "magnetic_order": "none", "dimensions_of_bonding": 3, "is_polar": false, "nearest_neighbours_Å": {"Cu–Al": 2.57, "Ca–Cu": 2.91}, "neighbours": {"Ca": "5 Cu at 2.91 to 3.21 Å, 6 Al (2 at 3.29, 2 at 3.37 and 2 at 3.40 Å) and 4 Ca (2 at 3.49 and 2 at 3.54 Å)", "Cu": "4 Al (2 at 2.57 and 2 at 2.58 Å), 5 Ca at 2.91 to 3.21 Å and 2 Cu at 3.02 Å", "Al": "4 Cu (2 at 2.57 and 2 at 2.58 Å), 2 Al at 2.69 Å and 6 Ca (2 at 3.29, 2 at 3.37 and 2 at 3.40 Å) [distorted icosahedron]"}, "lowest_mixture_of_other_formulas": [{"formula": "Ca3Cu4Al2", "space_group": "C2/m", "share_of_atoms": 0.533, "formation_energy_eV_per_atom": -0.261, "structure_is_from": "Alexandria"}, {"formula": "CaCuAl2", "space_group": "Cmcm", "share_of_atoms": 0.385, "formation_energy_eV_per_atom": -0.362, "structure_is_by_analogy": true}, {"formula": "Ca8Al3", "space_group": "P-1", "share_of_atoms": 0.082, "formation_energy_eV_per_atom": -0.185, "structure_is_from": "the Materials Project"}], "energy_above_that_mixture_meV_per_atom": 25}, "notes_on_the_results": {"notes": ["Another structure of this formula, one built by analogy with a form of CaAuAl, in space group Pnma, lies 20 meV per atom below the crystal. That structure has a formation energy of −0.289 eV per atom and 19.7 Å³ per atom, and is listed with 12 atoms in its primitive cell. On its own mesh of k-points, that structure's gap is zero in r²SCAN.", "No lower state came from starting with parallel or opposed spins."]}, "run_times": {"relaxation_and_ground_state": ["r²SCAN single point, 10 runs: from 9 s (12 atoms, 160 k-points, light settings) to 70 s (12 atoms, 150 k-points, spin-polarised, light settings) on 4 vCPUs, summing to 4.8 min.", "r²SCAN single point, 2 runs (spin-polarised, light settings): 7 s (12 atoms, 150 k-points) and 17 s (24 atoms, 80 k-points) on 16 vCPUs (AMD EPYC).", "r²SCAN relaxation (12 atoms, 180 k-points, 5 steps): 17 s on 4 vCPUs (AMD EPYC 9R05).", "r²SCAN relaxation (12 atoms, 392 k-points, 4 steps): 9 s on 16 vCPUs (AMD EPYC).", "r²SCAN single point with band energies (12 atoms, 200 k-points, bands at 180 k-points): 3 s on one H100 GPU.", "Together these used 29 vCPU-minutes and 3 s of an H100."]}}